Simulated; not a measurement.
{"series": "Loss of an alkene from NHtBu in Al(NHtBu)Z2, in the gas", "what_changes": "the ligand Z, which stays", "about": "These values are gathered from the members' own records, and the series may have further members that aren't given here. A pair of members is compared in the methods that have both. The methods disagree on it if two put it in opposite orders, each by more than any stated margin, and it's otherwise too close to tell if one is within that margin. Signs are counted likewise. A percentage is null where the mean size is within the margin. Agreement between methods doesn't show that they're right.", "quantities": [{"quantity": "the reaction's enthalpy at 298 K, in kJ/mol", "methods_and_checks": ["Single points, in Gaussian bases, on PBE0-D3(BJ) structures, with shared vibrational and spin–orbit terms. CCSD(T) is in a triple-zeta basis, with MP2's correction to quadruple zeta. A member may never have been made. The check that follows covers only the members that are marked as within it. On 16 measured enthalpies of reductive elimination (of H2, CH4, SiH4 or a halogen, mostly from groups 13 and 14), ωB97M-V is off by a mean of 11 kJ/mol (3.7%), and passes the marks that were set beforehand."], "members": [{"member": "AlH2(NHtBu) (Z = H)", "ωB97M-V": 58.2, "PBE0-D3(BJ)": 65.2, "r²SCAN-D4": 58.6, "ωB97M(2)": 61.3, "CCSD(T)": 58.2}, {"member": "AlMe2(NHtBu) (Z = Me)", "ωB97M-V": 56.9, "PBE0-D3(BJ)": 63.1, "r²SCAN-D4": 56.5, "ωB97M(2)": 59.7, "CCSD(T)": 56.9}, {"member": "AlCl2(NHtBu) (Z = Cl)", "ωB97M-V": 58.4, "PBE0-D3(BJ)": 65.2, "r²SCAN-D4": 57.7, "ωB97M(2)": 61.6, "CCSD(T)": 57.9}, {"member": "Al(NHtBu)3 (Z = NHtBu, tert-butylamido)", "ωB97M-V": 54.4, "PBE0-D3(BJ)": 60.9, "r²SCAN-D4": 53.7, "ωB97M(2)": 57.1, "CCSD(T)": 54.3}], "agreement": {"margin": 4.0, "all methods": {"on_each_member's_sign": {"agree": 4, "disagree": 0}, "on_each_pair's_order": {"agree": 0, "disagree": 0, "too_close_to_tell": 6}}, "PBE0-D3(BJ) against ωB97M-V": {"on_each_member's_sign": {"agree": 4, "disagree": 0}, "on_each_pair's_order": {"agree": 0, "disagree": 0, "too_close_to_tell": 6}, "mean_difference": 6.63, "mean_absolute_difference_as_percent_of_the_mean_size": 11.6, "mean_absolute_difference_in_changes_between_members_as_percent_of_their_mean_size": null}, "r²SCAN-D4 against ωB97M-V": {"on_each_member's_sign": {"agree": 4, "disagree": 0}, "on_each_pair's_order": {"agree": 0, "disagree": 0, "too_close_to_tell": 6}, "mean_difference": -0.35, "mean_absolute_difference_as_percent_of_the_mean_size": 1.0, "mean_absolute_difference_in_changes_between_members_as_percent_of_their_mean_size": null}, "ωB97M(2) against ωB97M-V": {"on_each_member's_sign": {"agree": 4, "disagree": 0}, "on_each_pair's_order": {"agree": 0, "disagree": 0, "too_close_to_tell": 6}, "mean_difference": 2.95, "mean_absolute_difference_as_percent_of_the_mean_size": 5.2, "mean_absolute_difference_in_changes_between_members_as_percent_of_their_mean_size": null}, "CCSD(T) against ωB97M-V": {"on_each_member's_sign": {"agree": 4, "disagree": 0}, "on_each_pair's_order": {"agree": 0, "disagree": 0, "too_close_to_tell": 6}, "mean_difference": -0.15, "mean_absolute_difference_as_percent_of_the_mean_size": 0.3, "mean_absolute_difference_in_changes_between_members_as_percent_of_their_mean_size": null}}}, {"quantity": "the saddle point's enthalpy over the separate reactants at 298 K, in kJ/mol", "methods_and_checks": ["Single points, in Gaussian bases, on PBE0-D3(BJ) structures, with shared vibrational and spin–orbit terms. CCSD(T) is in a triple-zeta basis, with MP2's correction to quadruple zeta. A member may never have been made. The check that follows covers only the members that are marked as within it. A check on 9 measured activation energies (of β-hydride elimination from alkyls of B, Al and Ga, and of the decay of SiH4, Si2H6 and GeH4) missed its marks, as only 5 gave a saddle in PBE0. With ωB97M-V added for such saddles, 9 of the same cases give one, and ωB97M-V is off by a mean of 10 kJ/mol (6.3%), and most on Si2H6, whose saddle lies under its products. Its changes between like molecules are 83% off, and too few are clear for a verdict."], "members": [{"member": "AlH2(NHtBu) (Z = H)", "ωB97M-V": 309.6, "PBE0-D3(BJ)": 298.0, "r²SCAN-D4": 296.1, "ωB97M(2)": 315.6, "CCSD(T)": 315.0}, {"member": "AlMe2(NHtBu) (Z = Me)", "ωB97M-V": 297.5, "PBE0-D3(BJ)": 288.7, "r²SCAN-D4": 288.5, "ωB97M(2)": 304.0, "CCSD(T)": 304.4}, {"member": "AlCl2(NHtBu) (Z = Cl)", "ωB97M-V": 302.0, "PBE0-D3(BJ)": 289.7, "r²SCAN-D4": 272.3, "ωB97M(2)": 305.9, "CCSD(T)": 308.2}, {"member": "Al(NHtBu)3 (Z = NHtBu, tert-butylamido)", "ωB97M-V": 273.2, "PBE0-D3(BJ)": 266.1, "r²SCAN-D4": 265.0, "ωB97M(2)": 278.9, "CCSD(T)": 280.3}], "agreement": {"margin": 4.0, "all methods": {"on_each_member's_sign": {"agree": 4, "disagree": 0}, "on_each_pair's_order": {"agree": 5, "disagree": 1}}, "PBE0-D3(BJ) against ωB97M-V": {"on_each_member's_sign": {"agree": 4, "disagree": 0}, "on_each_pair's_order": {"agree": 5, "disagree": 0, "too_close_to_tell": 1}, "mean_difference": -9.95, "mean_absolute_difference_as_percent_of_the_mean_size": 3.4, "mean_absolute_difference_in_changes_between_members_as_percent_of_their_mean_size": 16.2}, "r²SCAN-D4 against ωB97M-V": {"on_each_member's_sign": {"agree": 4, "disagree": 0}, "on_each_pair's_order": {"agree": 5, "disagree": 1}, "mean_difference": -15.1, "mean_absolute_difference_as_percent_of_the_mean_size": 5.1, "mean_absolute_difference_in_changes_between_members_as_percent_of_their_mean_size": 60.7}, "ωB97M(2) against ωB97M-V": {"on_each_member's_sign": {"agree": 4, "disagree": 0}, "on_each_pair's_order": {"agree": 5, "disagree": 0, "too_close_to_tell": 1}, "mean_difference": 5.52, "mean_absolute_difference_as_percent_of_the_mean_size": 1.9, "mean_absolute_difference_in_changes_between_members_as_percent_of_their_mean_size": 7.1}, "CCSD(T) against ωB97M-V": {"on_each_member's_sign": {"agree": 4, "disagree": 0}, "on_each_pair's_order": {"agree": 5, "disagree": 0, "too_close_to_tell": 1}, "mean_difference": 6.4, "mean_absolute_difference_as_percent_of_the_mean_size": 2.2, "mean_absolute_difference_in_changes_between_members_as_percent_of_their_mean_size": 5.1}}}]}